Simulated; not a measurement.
{"formula": "SiO2", "space_group": "P4_12_12", "property": "orbital make-up of the electronic states", "method": {"name": "r²SCAN, with Löwdin's projections of the states", "program": "our DFT code", "known_error": "In our tests on 61 crystals, our DFT code and VASP agreed within 0.05 eV on a centre and 1 point on a share nine times in ten, but another choice of orbitals often changes a share by 10 to 60% of itself, and typically moves a centre by 0.1 eV, or by 0.3 for an early metal's d and 0.7 for a metal's p."}, "notes": ["Our DFT code projects the states on free atoms' orbitals, made orthogonal by Löwdin's method, and our own script averages over energy, so counts and shares are approximate.", "A shell's centre is the mean energy of the middle 80% of its filled states, over all its element's atoms, and its marks are the means around their 10% and 90% points. Its count includes its share of the bonds, so a formally empty shell has one too.", "What a shell has below the lowest energy that is counted, as in the 2s bands of N, O and F, is left out, so its count can be short.", "Energies are from the valence-band top, and states are counted down to −12 eV. A shell may have gaps between its marks, so its centre is a mean and needn't be a level. Weight in a distant band can pull a mark far out, and the centre too.", "The shares of the highest filled and the lowest empty state are means over any states that are degenerate with them. Those within 0.3 eV can differ, since a flatter band nearby can outweigh that state.", "The remaining notes are on the crystal's structure and ground state.", "A real form can lie above another if it is made at high pressure or temperature. DFT can also misrank two forms, as r²SCAN puts rutile above anatase, and hcp Co above bcc.", "The gap in r²SCAN is typically 20 to 30% too narrow, by our tests."], "caution": "Some of these results are doubtful; see the notes after them.", "structure": {"cell": {"a": 4.982, "c": 6.921}, "sites": [["Si", "4a", 0.1979, 0.1979, 0], ["O", "8b", 0.1086, 0.7617, 0.4311]], "relaxed_in": "r²SCAN", "starting_structure": "a calculated one from the Materials Project"}, "values": {"filled_shells": {"Si 3p": {"electrons_per_atom": 0.9, "centre_eV": -4.64, "lower_mark_eV": -6.8, "upper_mark_eV": -1.9}, "O 2p": {"electrons_per_atom": 5.2, "centre_eV": -2.76, "lower_mark_eV": -6.8, "upper_mark_eV": -0.6}}, "shares_within_0.3_eV_of_the_valence_band_top_percent": {"O 2p": 98, "Si 3p": 1, "the rest": 1}, "shares_within_0.3_eV_of_the_conduction_band_bottom_percent": {"Si 3p": 6, "O 2p": 3, "the rest": 91}, "shares_of_the_highest_filled_state_percent": {"O 2p": 99, "the rest": 1}, "shares_of_the_lowest_empty_state_percent": {"O 2p": 2, "the rest": 98}}, "ground_state": {"method": "r²SCAN", "program": "our DFT code", "energy_above_hull_meV_per_atom": 7, "magnetic_order": "none"}, "notes_on_the_results": {"notes": ["The rest of the states lies in shells that aren't named, such as most elements' outer s, or in no orbital, as between the atoms. At the conduction-band bottom it is so large that the named shells are a poor description.", "The remaining notes are on the crystal's structure and ground state.", "The crystal's relaxation began in space group P2_12_12_1 with 24 atoms in the primitive cell, and ended within 0.03 Å of the higher symmetry of space group P4_12_12.", "The crystal lies 7 meV per atom above another structure of this formula, a measured one (COD 9005017) in space group P3_221."]}, "run_times": {"this_property": ["Our DFT code, r²SCAN single point with density of states (12 atoms, 100 k-points, 968-point k-mesh for the density of states): 11 s on 16 vCPUs (AMD EPYC)."]}}